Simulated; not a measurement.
{"formula": "Ca11Al14O32", "space_group": "C2", "property": "point defect", "of": {"defect": "interstitial H"}, "method": {"name": "HSE06 supercell at one k-point, with the atoms held where r²SCAN left them after a search in PBEsol, and corrected for its size", "program": "VASP 6.6.1, with our DFT code for the band gap and the permittivities, and pydefect 0.10.1 for the correction", "known_error": "Hydrogen's levels were 0.09 eV from measured ones on average in eight semiconductors, though in wide gaps it came out deep where a shallow state is also seen."}, "notes": ["Charges from +1 to −1 were calculated, in a supercell of 57 atoms whose images lie 10.4 Å apart. There, at one mean-value k-point, away from Γ, VASP relaxed eleven defect structures with PBEsol, and then, with r²SCAN, the best at each charge that the defect held. A relaxation stops, often at its first step in the second functional, once it is predicted to gain under 4 meV more in the first or 8 meV in the second, and that gain is counted. One that runs out of steps may have up to 50 meV left. The size correction (after Kumagai and Oba) uses a static permittivity of 5.8 to 6.3 by axis.", "Only its likeliest places were calculated, so a lower one may have been missed. Only the nearest neighbours are listed, so longer bonds may be left out.", "The remaining notes are on the crystal's structure and ground state.", "The gap in r²SCAN is typically 20 to 30% too narrow, by our tests."], "caution": "Some of these results are doubtful; see the notes after them.", "values": {"host_band_gap_eV": 4.9, "stable_charges": [1, -1], "transition_levels": [{"charges": "+1/-1", "above_valence_band_eV": 3.98, "below_conduction_band_eV": 0.92}]}, "structure": {"cell": {"a": 16.972, "b": 11.986, "c": 11.945, "beta": 134.74}, "sites": [["Ca", "2a", 0, 0, 0], ["Ca", "2a", 0, 0.4742, 0], ["Ca", "2b", 0, 0.7275, 0.5], ["Ca", "4c", 0.1124, 0.8637, 0.8609], ["Ca", "4c", 0.1338, 0.3558, 0.3882], ["Ca", "4c", 0.2477, 0.1111, 0.6321], ["Ca", "4c", 0.2499, 0.6098, 0.8871], ["Al", "2a", 0, 0.7359, 0], ["Al", "2b", 0, 0.9886, 0.5], ["Al", "4c", 0.017, 0.5936, 0.2498], ["Al", "4c", 0.0176, 0.1269, 0.2868], ["Al", "4c", 0.1255, 0.3592, 0.8735], ["Al", "4c", 0.2263, 0.8772, 0.2124], ["Al", "4c", 0.2325, 0.8434, 0.7496], ["Al", "4c", 0.2492, 0.6098, 0.6251], ["O", "4c", 0.0325, 0.2602, 0.7382], ["O", "4c", 0.0434, 0.4652, 0.8492], ["O", "4c", 0.0556, 0.6449, 0.1548], ["O", "4c", 0.0622, 0.0582, 0.4525], ["O", "4c", 0.0644, 0.6787, 0.748], ["O", "4c", 0.0683, 0.0458, 0.8844], ["O", "4c", 0.0948, 0.8274, 0.034], ["O", "4c", 0.1008, 0.8968, 0.6555], ["O", "4c", 0.1475, 0.5534, 0.436], ["O", "4c", 0.1497, 0.1633, 0.3613], ["O", "4c", 0.1805, 0.4235, 0.2456], ["O", "4c", 0.1918, 0.0145, 0.2232], ["O", "4c", 0.1926, 0.7106, 0.6571], ["O", "4c", 0.2148, 0.4128, 0.8607], ["O", "4c", 0.2174, 0.3052, 0.0659], ["O", "4c", 0.2189, 0.2957, 0.6302]], "relaxed_in": "r²SCAN", "starting_structure": "a calculated one from the Materials Project"}, "ground_state": {"method": "r²SCAN", "program": "our DFT code", "energy_above_hull_meV_per_atom": 14, "magnetic_order": "none"}, "notes_on_the_results": {"notes": ["VASP then ran HSE06 on two of the defect's structures and on the perfect cell, with the atoms held. Those are the states that were stable in r²SCAN or might become so, and the hybrid hasn't tested any other charge. The valence-band top is the perfect cell's highest level, moved by r²SCAN's step from its k-point to the true top, and the gap of 4.9 eV is HSE06's by our DFT code.", "As the Fermi level rises through the gap, the defect's charge goes from +1 to −1. (+1/−1) lies 3.98 eV above the valence-band top and 0.92 eV below the conduction-band bottom. It takes more than one electron at once (negative U), and there the charge 0 lies 0.72 eV higher by a hydrogen-like estimate.", "Counting from the valence-band top, the study from r²SCAN's energies, in the same gap, has (+1/−1) at 3.85 eV.", "At a charge of +1, it has 1 O at 0.97 Å. At a charge of −1, it has 2 Ca at 2.43 to 2.77 Å.", "HSE06 often makes so wide a gap too narrow, by a few tenths of an eV or, in the widest, by over 2 eV, so levels may lie further from one edge or both than is given, and one just inside the true gap may be missed."]}, "run_times": {"this_property": ["Our DFT code, r²SCAN single point (57 atoms, 16 k-points): 16 s on 16 vCPUs (AMD EPYC).", "Our DFT code, HSE06 single point (57 atoms, 2×2×2 k-mesh): 3.5 min on 32 vCPUs (AMD EPYC).", "Our DFT code, r²SCAN single point with band energies (57 atoms, 3×3×3 k-mesh, bands at 4 k-points): 28 s on 16 vCPUs (AMD EPYC).", "Our DFT code, r²SCAN DFPT Γ-point phonons, permittivity and Born charges with their ground state (57 atoms, 16 k-points, further k-points of its own for the field's response): 6.4 min on 16 vCPUs (AMD EPYC).", "pydefect, finite-size charge corrections, 13 runs: 1 to 3 s each on 4 vCPUs (AMD EPYC), summing to 26 s.", "Its runs, timed or not, include those on the perfect crystal, and the semilocal search for the defect's structures."]}}